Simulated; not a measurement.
{"formula": "SrPr2Sc2O7", "space_group": "I4/mmm", "property": "refractive index and optical absorption", "method": {"name": "r²SCAN by independent particles, moved to HSE06's gap, without excitons, local fields, phonons or spin–orbit coupling", "program": "our DFT code"}, "notes": ["The 4f electrons of Pr are held in the core, so every transition from or to them is missing, and the real crystal can absorb light below these onsets.", "Coordinates of k are in the reciprocal axes of the conventional cell.", "The remaining notes are on the crystal's structure and ground state.", "Pr is calculated as trivalent, with its 4f electrons held in the core, so their moment and levels are left out. Its PAW file is pslibrary's, regenerated with an added f projector that was set by agreement with VASP.", "Pr's filled 4f level can really lie above the anions' bands, and narrow the gap greatly.", "The gap in r²SCAN is usually too narrow, unless a real 4f level lies inside it."], "values": {"refractive_index_at_long_wavelengths": 2.02, "electronic_permittivity": 4.08, "refractive_index_at_589_nm": 2.06, "refractive_index_at_589_nm_by_polarisation": {"across c": 2.04, "along c": 2.08}, "birefringence_at_long_wavelengths": 0.039, "birefringence_at_589_nm": 0.04, "abbe_number": 38, "onset_of_direct_absorption_at_1_per_μm_eV": 5.66, "onset_above_band_gap_eV": 0.59, "onset_of_direct_absorption_at_10_per_μm_eV": 6.22, "direct_absorption_at_589_nm_per_μm": 0, "efficiency_of_an_ideal_solar_cell_0.5_μm_thick_by_direct_absorption_percent": 0.0}, "structure": {"cell": {"a": 4.035, "c": 20.705}, "sites": [["Sr", "2a", 0, 0, 0], ["Pr", "4e", 0, 0, 0.1823], ["Sc", "4e", 0, 0, 0.4016], ["O", "2b", 0, 0, 0.5], ["O", "4e", 0, 0, 0.293], ["O", "8g", 0, 0.5, 0.1084]], "relaxed_in": "r²SCAN", "starting_structure": "a calculated one from the Open Quantum Materials Database"}, "ground_state": {"method": "r²SCAN", "program": "our DFT code", "energy_above_hull_meV_per_atom": 49, "magnetic_order_without_4f_moments": "none"}, "notes_on_the_results": {"notes": ["Every transition is moved up by 0.99 eV, which makes the least direct gap 5.23 eV, as in HSE06. The band gap in HSE06 is 5.07 eV, and without phonons nothing is absorbed between the two.", "The transition across r²SCAN's least direct gap, at the zone-boundary point k = (0, 0, 1), is forbidden or nearly so: its Kane energy 2|p|²/m is under 0.01 eV. The first transition at that point whose mean Kane energy is 1 eV or more lies 0.98 eV higher.", "Direct absorption that is under 1 per μm, but can still matter in a thick piece, begins at the least direct gap of 5.23 eV.", "Some polarisation reaches 1 per μm at 5.63 eV, and at 5.94 eV all of them do, a spread of 0.31 eV. By axis, it is first reached at 5.63 eV across c and 5.94 eV along c.", "Up to 12 eV, the mean ε₂, smoothed, has a peak of 7.7 at 9.4 eV.", "The onsets share the error of HSE06's gap. In our tests on crystals other than halides to which it gave 4 to 6 eV, HSE06 missed 14 measured band gaps by 0.4 eV on average, nearly always too narrow, and 28 edges of absorption by as much, either way."], "on_the_method": {"known_error": "We have no test with 4f electrons held in the core, and in our tests on 54 other crystals with direct gaps over 1.2 eV, it missed the refractive index measured below the gap by 3% on average."}}, "run_times": {"this_property": ["Our DFT code, HSE06 single point with band energies (12 atoms, 49 k-points, bands at 4 k-points): 61 s on 16 vCPUs (AMD EPYC).", "Our DFT code, r²SCAN single point with independent-particle optics, 2 runs (12 atoms, 100 k-points): 12 s (1 k-point for the optics, 47 empty bands) and 2.5 min (62 empty bands) on 4 vCPUs (AMD EPYC).", "Together these used 27 vCPU-minutes."]}}